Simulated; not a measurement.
{"series": "Binding of C₂H₈N₂, to give M(II) with 3 × ethylenediamine, at a net charge of +2", "what_changes": "the element M", "about": "These values are gathered from the members' own records, and the series may have further members that aren't given here. A pair of members is compared in the methods that have both. The methods disagree on it if two put it in opposite orders, each by more than any stated margin, and it's otherwise too close to tell if one is within that margin. Signs are counted likewise. A percentage is null where the mean size is within the margin. Agreement between methods doesn't show that they're right.", "quantities": [{"quantity": "log₁₀ K of binding, with 12 outer waters", "methods_and_checks": ["Single points in def2-TZVPD and SMD water, with any CCSD(T) in a local approximation (DLPNO) and near its basis limit, on B3LYP-D4's structures and vibrations of the lowest forms that a learned potential proposed, at 25 °C. Any CCSD(T) has ωB97M-V's outer waters. All methods share their arrangements, which scatter by about 6 kJ/mol a solute, so small differences between members may be chance. Against 553 binding constants that were measured, or follow from measured constants, ωB97M-V's values with 12 outer waters were 2.5 powers of ten off on average (50% of their mean size), with a mean error of +1.8. The other methods' average misses were: PBE0-D3(BJ) 3.3, r²SCAN-D4 2.9, CCSD(T) 2.5 (on 131). Between like-charged cases that differ only in the ion or the ligand, the 2741 changes were off by 67% of their measured mean size, and 92% of the 1754 of a power of ten or more had the right sign. Within one oxidation state, the 2708 changes were off by 67% of their measured mean size, and 92% of the 1736 of a power of ten or more had the right sign. The check of ωB97M-V, whose marks were 2 powers of ten, 50% and 85%, was missed."], "members": [{"member": "Co", "note": "[Co(C₂H₈N₂)₂(H₂O)₂]²⁺ + C₂H₈N₂ ⇌ [Co(C₂H₈N₂)₃]²⁺ + 2 H₂O. Its record lists a doubt.", "ωB97M-V": 4.6, "PBE0-D3(BJ)": 4.7, "r²SCAN-D4": 2.9}, {"member": "Ni", "note": "[Ni(C₂H₈N₂)₂(H₂O)₂]²⁺ + C₂H₈N₂ ⇌ [Ni(C₂H₈N₂)₃]²⁺ + 2 H₂O. Its record lists a doubt.", "ωB97M-V": 4.6, "PBE0-D3(BJ)": 4.4, "r²SCAN-D4": 2.3}, {"member": "Cu", "note": "[Cu(C₂H₈N₂)₂(H₂O)]²⁺ + C₂H₈N₂ ⇌ [Cu(C₂H₈N₂)₃]²⁺ + H₂O. Its record lists a doubt.", "ωB97M-V": 0.9, "PBE0-D3(BJ)": -0.4, "r²SCAN-D4": -2.1}, {"member": "Zn", "note": "[Zn(C₂H₈N₂)₂(H₂O)₂]²⁺ + C₂H₈N₂ ⇌ [Zn(C₂H₈N₂)₃]²⁺ + 2 H₂O. Its record lists a doubt.", "ωB97M-V": 3.3, "PBE0-D3(BJ)": 3.7, "r²SCAN-D4": 2.0}], "agreement": {"margin": 0.5, "all methods": {"on_each_member's_sign": {"agree": 3, "disagree": 1}, "on_each_pair's_order": {"agree": 4, "disagree": 0, "too_close_to_tell": 2}}, "PBE0-D3(BJ) against ωB97M-V": {"on_each_member's_sign": {"agree": 3, "disagree": 0, "too_close_to_tell": 1}, "on_each_pair's_order": {"agree": 5, "disagree": 0, "too_close_to_tell": 1}, "mean_difference": -0.25, "mean_absolute_difference_as_percent_of_the_mean_size": 14.9, "mean_absolute_difference_in_changes_between_members_as_percent_of_their_mean_size": 43.5}, "r²SCAN-D4 against ωB97M-V": {"on_each_member's_sign": {"agree": 3, "disagree": 1}, "on_each_pair's_order": {"agree": 4, "disagree": 0, "too_close_to_tell": 2}, "mean_difference": -2.07, "mean_absolute_difference_as_percent_of_the_mean_size": 61.9, "mean_absolute_difference_in_changes_between_members_as_percent_of_their_mean_size": 46.0}}}, {"quantity": "log₁₀ K of binding, with no outer waters", "methods_and_checks": ["Single points in def2-TZVPD and SMD water, with any CCSD(T) in a local approximation (DLPNO) and near its basis limit, on B3LYP-D4's structures and vibrations of the lowest forms that a learned potential proposed, at 25 °C. Each species' form was chosen by ωB97M-V, allowing for outer waters, and so needn't be its lowest without them, or in another method. Against 553 binding constants that were measured, or follow from measured constants, ωB97M-V's values with no outer waters were 9.3 powers of ten off on average (185% of their mean size), with a mean error of +9.3. The other methods' average misses were: PBE0-D3(BJ) 10.0, r²SCAN-D4 10.1, LC-ωPBE-D3(BJ) 10.4, CCSD(T) 9.1 (on 188). Between like-charged cases that differ only in the ion or the ligand, the 2741 changes were off by 121% of their measured mean size, and 93% of the 1754 of a power of ten or more had the right sign. Within one oxidation state, the 2708 changes were off by 120% of their measured mean size, and 93% of the 1736 of a power of ten or more had the right sign. The check of ωB97M-V, whose marks were 2 powers of ten, 50% and 85%, was missed."], "members": [{"member": "Co", "note": "[Co(C₂H₈N₂)₂(H₂O)₂]²⁺ + C₂H₈N₂ ⇌ [Co(C₂H₈N₂)₃]²⁺ + 2 H₂O. Its record lists a doubt.", "ωB97M-V": 8.4, "PBE0-D3(BJ)": 9.3, "r²SCAN-D4": 8.3, "LC-ωPBE-D3(BJ)": 10.6}, {"member": "Ni", "note": "[Ni(C₂H₈N₂)₂(H₂O)₂]²⁺ + C₂H₈N₂ ⇌ [Ni(C₂H₈N₂)₃]²⁺ + 2 H₂O. Its record lists a doubt.", "ωB97M-V": 9.4, "PBE0-D3(BJ)": 10.4, "r²SCAN-D4": 9.3, "LC-ωPBE-D3(BJ)": 11.8}, {"member": "Cu", "note": "[Cu(C₂H₈N₂)₂(H₂O)₂]²⁺ + C₂H₈N₂ ⇌ [Cu(C₂H₈N₂)₃]²⁺ + 2 H₂O. Its record lists a doubt.", "ωB97M-V": 1.9, "PBE0-D3(BJ)": 2.4, "r²SCAN-D4": 1.2, "LC-ωPBE-D3(BJ)": 3.1}, {"member": "Zn", "note": "[Zn(C₂H₈N₂)₂(H₂O)₂]²⁺ + C₂H₈N₂ ⇌ [Zn(C₂H₈N₂)₃]²⁺ + 2 H₂O. Its record lists a doubt.", "ωB97M-V": 7.7, "PBE0-D3(BJ)": 8.6, "r²SCAN-D4": 7.4, "LC-ωPBE-D3(BJ)": 9.7}], "agreement": {"margin": 0.5, "all methods": {"on_each_member's_sign": {"agree": 4, "disagree": 0}, "on_each_pair's_order": {"agree": 6, "disagree": 0}}, "PBE0-D3(BJ) against ωB97M-V": {"on_each_member's_sign": {"agree": 4, "disagree": 0}, "on_each_pair's_order": {"agree": 6, "disagree": 0}, "mean_difference": 0.825, "mean_absolute_difference_as_percent_of_the_mean_size": 12.0, "mean_absolute_difference_in_changes_between_members_as_percent_of_their_mean_size": 6.5}, "r²SCAN-D4 against ωB97M-V": {"on_each_member's_sign": {"agree": 4, "disagree": 0}, "on_each_pair's_order": {"agree": 6, "disagree": 0}, "mean_difference": -0.3, "mean_absolute_difference_as_percent_of_the_mean_size": 4.4, "mean_absolute_difference_in_changes_between_members_as_percent_of_their_mean_size": 8.6}, "LC-ωPBE-D3(BJ) against ωB97M-V": {"on_each_member's_sign": {"agree": 4, "disagree": 0}, "on_each_pair's_order": {"agree": 6, "disagree": 0}, "mean_difference": 1.95, "mean_absolute_difference_as_percent_of_the_mean_size": 28.5, "mean_absolute_difference_in_changes_between_members_as_percent_of_their_mean_size": 16.4}}}, {"quantity": "the product's shortest bond from the centre to that ligand, in Å", "methods_and_checks": ["B3LYP-D4 in C-PCM water, with no outer waters. Each species' form was chosen by ωB97M-V, allowing for outer waters, and so needn't be its lowest without them, or in another method."], "members": [{"member": "Co", "note": "In [Co(C₂H₈N₂)₃]²⁺.", "B3LYP-D4": 2.191}, {"member": "Ni", "note": "In [Ni(C₂H₈N₂)₃]²⁺.", "B3LYP-D4": 2.147}, {"member": "Cu", "note": "In [Cu(C₂H₈N₂)₃]²⁺.", "B3LYP-D4": 2.08}, {"member": "Zn", "note": "In [Zn(C₂H₈N₂)₃]²⁺.", "B3LYP-D4": 2.21}]}]}